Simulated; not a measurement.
{"formula": "Pb9TiO11", "space_group": "P4", "property": "dielectric response", "method": {"name": "r²SCAN perturbation theory for the field, and r²SCAN+rVV10 finite displacements for the vibrations, at 0 K", "program": "dft", "known_error": "In our tests of r²SCAN on salts of Pb or Bi, without spin–orbit coupling, the static permittivity was typically 17% from the measured one and up to 68% (12 crystals), and no electronic permittivity under 10 was compared with a measurement."}, "notes": ["r²SCAN can greatly overstate the polar distortion of a salt of Pb or Bi, and the frequencies and the static permittivity may then be well off.", "The indices and the reflectance, at normal incidence, hold well below the gap and above the vibrations, and the polarisability is by Clausius and Mossotti's relation. A single permittivity is a mean over directions, and the single index and the reflectance follow from the mean electronic permittivity. The principal indices are listed lowest first, and the birefringence is their spread.", "Tensors have x along a and y in the plane of a and b, and a Born tensor is that of the atom at its site's listed position, with a row for each direction of the field. An element's sites are numbered in the structure's order.", "The listed frequencies are harmonic, at Γ and transverse, with each degenerate set given once. Stability away from Γ wasn't calculated.", "The static permittivity is for a cell that keeps its shape, so it leaves out any part from a piezoelectric strain.", "The remaining notes are on the crystal's structure and ground state.", "The gap in r²SCAN+rVV10 is typically 20 to 30% too narrow, by our tests.", "With spin–orbit coupling a gap in r²SCAN+rVV10 is usually too narrow, so it needn't be nearer the real one than the gap without."], "values": {"static_permittivity": 21.9, "electronic_permittivity": 6.16, "ionic_permittivity": 15.8, "refractive_index": 2.48, "principal_refractive_indices": [2.338, 2.552, 2.552], "birefringence": 0.215, "reflectance_below_the_gap": 0.181, "electronic_polarisability_Å3_per_formula_unit": 57.5, "static_permittivity_tensor": [[28.5, 0, 0], [0, 28.5, 0], [0, 0, 8.9]], "electronic_permittivity_tensor": [[6.51, 0, 0], [0, 6.51, 0], [0, 0, 5.46]], "born_charges_e": [{"site": "Pb1", "mean": 2.92, "tensor": [[3.21, 0.01, 0], [-0.01, 3.21, 0], [0, 0, 2.35]]}, {"site": "Pb2", "mean": 3.08, "tensor": [[3.34, 0.02, -0.03], [0.02, 3.41, -0.02], [0.14, 0.06, 2.48]]}, {"site": "Pb3", "mean": 3.06, "tensor": [[3.67, -0.2, 0.03], [-0.19, 3.19, -0.01], [0.2, -0.06, 2.31]]}, {"site": "Ti", "mean": 4.58, "tensor": [[5.58, 0, 0], [0, 5.58, 0], [0, 0, 2.6]]}, {"site": "O1", "mean": -2.11, "tensor": [[-1.91, 0, 0], [0, -1.91, 0], [0, 0, -2.52]]}, {"site": "O2", "mean": -2.95, "tensor": [[-3.09, 0.07, 0], [-0.11, -3.33, 0], [0, 0, -2.42]]}, {"site": "O3", "mean": -2.95, "tensor": [[-3.24, -0.11, 0.16], [-0.02, -3.24, 0.03], [0.05, 0.01, -2.37]]}, {"site": "O4", "mean": -3.06, "tensor": [[-4.04, -0.48, -0.78], [-0.48, -3.32, -0.41], [-0.63, -0.34, -1.81]]}], "infrared_active_frequencies_cm-1": [39, 44, 46, 60, 83, 87, 89, 97, 110, 127, 131, 145, 163, 174, 208, 210, 255, 288, 303, 304, 314, 336, 343, 358, 375, 420, 458, 458, 535, 621, 750], "permittivity_that_each_adds": [0.06, 0.15, 0.02, 0.09, 0.12, 0.0, 0.05, 0.08, 0.02, 0.0, 0.44, 0.0, 5.41, 0.07, 2.7, 0.02, 3.7, 0.03, 0.0, 0.65, 0.22, 0.01, 0.66, 0.03, 0.8, 0.05, 0.01, 0.01, 0.28, 0.1, 0.02], "other_optical_frequencies_cm-1": [46, 57, 88, 99, 125, 133, 227, 286, 322, 333, 424, 440, 530], "highest_polar_longitudinal_frequency_cm-1": 755}, "structure": {"cell": {"a": 8.959, "c": 4.741}, "sites": [["Pb", "1a", 0, 0, 0], ["Pb", "4d", 0.1017, 0.3027, 0.5137], ["Pb", "4d", 0.1969, 0.6032, 0.0178], ["Ti", "1b", 0.5, 0.5, 0.7783], ["O", "1b", 0.5, 0.5, 0.1445], ["O", "2c", 0, 0.5, 0.7655], ["O", "4d", 0.1035, 0.8015, 0.756], ["O", "4d", 0.3024, 0.4041, 0.7497]], "relaxed_in": "r²SCAN+rVV10", "starting_structure": "a calculated one from the Alexandria database"}, "ground_state": {"method": "r²SCAN+rVV10", "program": "dft", "energy_above_hull_meV_per_atom": 64, "magnetic_order": "none"}, "notes_on_the_results": {"notes": ["Of the 15.8 that the ions add to the mean permittivity, 5.41 comes from the vibration at 163 cm⁻¹ (kinetic energy 71% O, 18% Pb and 11% Ti), 3.70 from that at 255 cm⁻¹ (93% O) and 2.70 from that at 208 cm⁻¹ (90% O). The lowest vibration that adds 0.1 or more is at 44 cm⁻¹ (92% Pb), and adds 0.15. The polar vibrations' mean frequency, weighted by what each adds and taken over inverse squares, is 174 cm⁻¹. That leaves out those under 44 cm⁻¹, which together add only 0.06.", "The lowest optical vibration's kinetic energy is 85% Pb, and the highest one's 85% O and 15% Ti."]}, "run_times": {"this_property": ["r²SCAN+rVV10 finite-difference Γ-point phonons with their ground state (21 atoms, 54 k-points): 5.2 min on 16 vCPUs (AMD EPYC).", "r²SCAN DFPT permittivity and Born charges with their ground state (21 atoms, 54 k-points, further k-points of its own for the field's response): 18 s on 16 vCPUs (AMD EPYC).", "Together these used 87 vCPU-minutes."]}}